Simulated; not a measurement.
{"formula": "Ba3Al2N4", "space_group": "C2/c", "property": "lattice thermal conductivity", "of": {"temperature_K": 600}, "method": {"name": "the phonons' Boltzmann equation with three-phonon, four-phonon and isotope scattering, and wave-like tunnelling between branches, on forces from r²SCAN", "program": "The DFT code, phono3py 4.13 and FourPhonon 1.3, with our own scripts for the force constants", "known_error": "In our test of r²SCAN near 300 K on 7 crystals with such strongly damped phonons, it was typically a factor of 1.4 from the measured value, and mostly too low."}, "notes": ["The crystal is taken as perfectly ordered, and any mixing of its elements on one kind of site, as in a solid solution, would usually lower the conductivity, and greatly if their masses differ widely.", "The conductivity is a mean over directions, for the perfect lattice as it is at 0 K, whether or not that survives to this temperature.", "The force constants were fitted to the forces in 78 randomly displaced supercells, with Born charges found by perturbation theory with r²SCAN.", "The strongest bonds set the cubic forces' share, which says little of a loosely held atom.", "The carriers' medians are weighted by the heat that each mode carries, and that of the free path needn't be the product of the other two. These medians follow whichever modes still carry the heat, so more scattering can raise them.", "Branches are counted from the lowest at each wavevector.", "The phonons' mesh has 450 wavevectors, and a listed mode's share of the heat is that of all its equivalent wavevectors together. The modes nearest Γ also stand for the longer waves that the mesh misses, so their shares, and those of the lowest frequencies, depend on the mesh. The four-phonon rates are sampled at random, so the lifetime and share of a mode that is scattered mostly that way can be far off.", "Tunnelling between branches is in the conductivity, and is left out of the shares of the heat and of the medians.", "An element's sites are numbered in the order in which the structure lists them.", "Wavevectors q are in the reciprocal axes of the conventional cell.", "The remaining notes are on the crystal's structure and ground state.", "The gap in r²SCAN is typically 20 to 30% too narrow, by our tests."], "caution": "Some of these results are doubtful; see the notes after them.", "structure": {"cell": {"a": 11.891, "b": 8.98, "c": 5.905, "beta": 93.45}, "sites": [["Ba", "4e", 0, 0.1007, 0.25], ["Ba", "8f", 0.1244, 0.3622, 0.5726], ["Al", "8f", 0.2138, 0.1181, 0.9362], ["N", "8f", 0.1352, 0.2977, 0.0196], ["N", "8f", 0.1871, 0.0514, 0.629]], "relaxed_in": "r²SCAN", "starting_structure": "a guess, made by putting other elements into a known structure and scaling its cell"}, "values": {"conductivity_W_per_m_K": 1.4, "conductivity_by_axis_W_per_m_K": {"a": 0.98, "b": 1.6, "c": 1.6}, "isotopically_pure_conductivity_W_per_m_K": 1.4, "conductivity_in_100_nm_grains_W_per_m_K": 1.3, "conductivity_by_axis_within_one_100_nm_grain_W_per_m_K": {"a": 0.92, "b": 1.5, "c": 1.5}, "frequency_below_which_heat_is_carried_in_100_nm_grains_cm-1": {"50%": 90, "90%": 453}, "percent_of_heat_by_the_lowest_three_branches_in_100_nm_grains": 28, "lattice_thermal_diffusivity_mm2_per_s": 0.62, "isochoric_heat_capacity_MJ_per_m3_K": 2.23, "heat_carriers": {"median_free_path_nm": 1.5, "median_speed_km_per_s": 2.0, "median_lifetime_ps": 1.4, "percent_of_heat_capacity_that_carries_half_the_heat": 7.3}, "frequency_below_which_heat_is_carried_cm-1": {"50%": 76, "90%": 445}, "percent_of_heat_by_frequency_cm-1": {"0 to 100": 57, "100 to 200": 11, "200 to 300": 9, "300 to 400": 11, "400 to 500": 7, "500 to 600": 4, "over 600": 2}, "percent_of_heat_by_branch": {"1": 10, "2": 12, "3": 11, "4": 5, "5": 6, "6": 3, "7 to 54": 53}, "modes_that_carry_the_most_heat": [{"branch": 3, "at": "q = (1/5, 0, 0)", "equivalent_wavevectors": 2, "frequency_cm-1": 26, "speed_km_per_s": 4.7, "lifetime_ps": 9.7, "percent_of_heat": 2.3}, {"branch": 3, "at": "q = (0, 0, 1/9)", "equivalent_wavevectors": 2, "frequency_cm-1": 29, "speed_km_per_s": 4.1, "lifetime_ps": 11, "percent_of_heat": 2.3}, {"branch": 2, "at": "q = (0, 0, 1/9)", "equivalent_wavevectors": 2, "frequency_cm-1": 20, "speed_km_per_s": 3.1, "lifetime_ps": 19, "percent_of_heat": 2.2}, {"branch": 3, "at": "q = (0, 1/5, 0)", "equivalent_wavevectors": 2, "frequency_cm-1": 36, "speed_km_per_s": 4.5, "lifetime_ps": 6.2, "percent_of_heat": 2.0}, {"branch": 1, "at": "q = (0, 0, 1/9)", "equivalent_wavevectors": 2, "frequency_cm-1": 17, "speed_km_per_s": 3.0, "lifetime_ps": 14, "percent_of_heat": 1.6}, {"branch": 2, "at": "q = (1/5, 0, 0)", "equivalent_wavevectors": 2, "frequency_cm-1": 14, "speed_km_per_s": 2.7, "lifetime_ps": 20, "percent_of_heat": 1.6}, {"branch": 1, "at": "q = (1/5, 1/5, 0)", "equivalent_wavevectors": 4, "frequency_cm-1": 21, "speed_km_per_s": 2.3, "lifetime_ps": 11, "percent_of_heat": 1.5}, {"branch": 1, "at": "q = (0, 1/5, 0)", "equivalent_wavevectors": 2, "frequency_cm-1": 19, "speed_km_per_s": 2.4, "lifetime_ps": 16, "percent_of_heat": 1.5}], "heat_capacity_weighted_anharmonic_linewidth_percent_of_frequency": 5.6, "cubic_forces_at_classical_thermal_displacements_percent_of_harmonic": 22, "four_phonon_percent_of_heat_carrying_phonons_scattering": 20, "tunnelling_percent_of_conductivity": 41}, "ground_state": {"method": "r²SCAN", "program": "dft", "energy_above_hull_meV_per_atom": 91, "magnetic_order": "none"}, "notes_on_the_results": {"notes": ["The conductivity would be 20% higher without four-phonon scattering, and unchanged in the relaxation-time approximation.", "Our own correction for the longest sound waves, which phono3py's mesh samples poorly, gives 6% of the conductivity.", "The grains' walls are taken to scatter every phonon. The conductivity in grains includes 0.57 W/(m K) of tunnelling, which was calculated again with the walls' scattering added to the modes' widths. The values by axis within one grain include tunnelling.", "Tunnelling isn't calculated again for the mean values without four-phonon scattering and with one isotope of each element, but is held at 0.57 W/(m K).", "By the fitted force constants, the lowest optical mode at Γ is 42 cm⁻¹, with 90% of its kinetic energy on Ba (64% on Ba2 and 26% on Ba1); and the lowest mode of the waves that double the cell, at q = (0, 0, 1/2), is 32 cm⁻¹, with 96% of its kinetic energy on Ba (54% on Ba1 and 42% on Ba2). Under 40 cm⁻¹ the fit can be off by tens of cm⁻¹, and can hide a weak instability. A mode can be low because its atoms are heavy, so these shares needn't show which atom is held most loosely.", "At 600 K its phonons are strongly damped. Heat then also shifts their frequencies, which is left out, and can change the value by a third or more.", "A separate calculation of its harmonic spectrum, by frozen waves, found no imaginary mode at its own wavevectors.", "The remaining notes are on the crystal's structure and ground state.", "The crystal's relaxation moved far from the starting structure.", "The crystal lies 91 meV per atom above another structure of this formula, one from the Materials Project in space group Pnna."]}, "run_times": {"this_property": ["Drawing of randomly displaced supercells: 2 s on 4 vCPUs (AMD EPYC).", "r²SCAN single point, 82 runs: from 7 s (54 atoms, 2×2×2 k-mesh) to 1.7 min (90 atoms, 2×2×2 k-mesh) on 16 vCPUs, summing to 32 min.", "r²SCAN DFPT permittivity and Born charges with their ground state (18 atoms, 54 k-points, further k-points of its own for the field's response): 26 s on 16 vCPUs (Intel Xeon).", "phono3py and FourPhonon, phonon Boltzmann transport with three-phonon scattering and randomly sampled four-phonon processes, after a fit of force constants to given forces (18 atoms, 450 three-phonon q-points): 5.9 min on 16 vCPUs (AMD EPYC).", "Together these used 10 vCPU-hours."]}}